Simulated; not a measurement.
{"formula": "CrNiP", "space_group": "Pnma", "property": "surface energy and work function", "of": {"face": "(1 0 0)", "termination": "Cr, with Ni at 0.63 Å beneath it as cut"}, "method": {"name": "r²SCAN on a slab", "program": "dft", "known_error": "In our r²SCAN tests on four faces of Fe and Ni, work functions were 0.25 to 1.0 eV too low, and Fe's mean surface energy matched measurement; other magnets' are untested."}, "notes": ["The slab was started in the crystal's magnetic order, and no other was tried at the face.", "The surface stress is rough: in our test on one face of a metal, it went from 0.8 to 1.9 N/m with the mesh and the thickness.", "The moments are sizes, for each element's outermost atoms, however deep those lie. Each is within a sphere whose radius is about 0.4 of its atom's shortest bond, so a change in that bond at the face changes the value by that alone.", "The slab is bare and stoichiometric. A learned potential (PET-OMat) chose its cut and starting positions, from which r²SCAN relaxed it. A reconstruction may have been missed, and no other thickness was tried.", "The remaining notes are on the crystal's structure and ground state.", "r²SCAN can give a metal moments that are too large, or that the real one lacks, and can choose the wrong order.", "r²SCAN's large moments on Cr made several metals' volumes over 5% too large in our tests."], "values": {"surface_energy_J_per_m2": 1.7, "work_function_eV": 3.97, "tensile_surface_stress_averaged_over_directions_N_per_m": -0.2, "outer_atoms_move_out_from_slab_middle_A": {"Cr": -0.17}, "moment_within_spheres_of_topmost_atoms_μB": {"Cr": 3.23}, "their_moment_within_spheres_in_the_crystal_μB": {"Cr": 2.83}}, "structure": {"cell": {"a": 5.942, "b": 3.519, "c": 6.795}, "sites": [["Cr", "4c", 0.0319, 0.25, 0.1711], ["Ni", "4c", 0.138, 0.25, 0.5629], ["P", "4c", 0.2581, 0.25, 0.8729]], "relaxed_in": "r²SCAN", "starting_structure": "a calculated one from the Materials Project", "slab": {"atoms": 24, "thickness_A": 11.9, "surface_cell": {"a": 3.52, "b": 6.79, "gamma": 90.0}}}, "ground_state": {"method": "r²SCAN", "program": "dft", "energy_above_hull_meV_per_atom": 0, "magnetic_order": "ferromagnetic"}, "notes_on_the_results": {"notes": ["The cut breaks 25.1 Cr–Ni (2.72 to 2.83 Å), 16.7 Cr–P (2.48 Å), 8.4 Cr–Cr (2.94 Å), 8.4 Ni–Ni (2.55 Å) and 8.4 Ni–P (2.30 Å) bonds per nm², for the two new faces together."]}, "run_times": {"this_property": ["The learned potential PET-OMat, first guess at the structure, which DFT may not use (12 atoms): 14 s on 4 vCPUs (AMD EPYC).", "The learned potential PET-OMat, screening and relaxations of candidate slabs, 3 runs (at most 96 atoms): from 40 s (1 face) to 3.8 min (13 faces) on 16 vCPUs, summing to 5.5 min.", "r²SCAN relaxation in a fixed cell, 3 runs (spin-polarised, cell with vacuum, 5 steps): from 66 s (24 atoms, 66 k-points) to 2.4 min (60 atoms, 24 k-points) on 16 vCPUs (AMD EPYC), summing to 5.1 min.", "r²SCAN single point, 6 runs (spin-polarised): from 37 s (12 atoms, 1,408 k-points) to 2.8 min (60 atoms, 48 k-points, cell with vacuum) on 16 vCPUs (AMD EPYC), summing to 8.2 min.", "Together these used 5.0 vCPU-hours.", "These runs were for 3 cuts of its faces together."]}}